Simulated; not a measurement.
{"formula": "Sr2AlSn2", "space_group": "Ibam", "property": "electric field gradients and quadrupole couplings", "method": {"name": "r²SCAN", "program": "dft", "known_error": "In our tests on 74 crystals, 83 quadrupole couplings of various elements lay typically 10% from the measured ones, and within 25% four times in five, though small ones can be far off."}, "notes": ["The gradients are for atoms at rest. Vzz is the tensor's principal value of largest size. A coupling is the size of eQVzz/h, for the isotope's tabulated quadrupole moment Q (Stone, IAEA, INDC(NDS)-0833, 2021).", "Spin–orbit coupling is left out, which can move the gradients at and beside Sn. In our tests it moved some heavy elements' by next to nothing, and Bi's in Bi₂Se₃ by over half."], "caution": "Some of these results are doubtful; see the notes after them.", "structure": {"cell": {"a": 7.096, "b": 13.927, "c": 6.74}, "sites": [["Sr", "8j", 0.199, 0.3598, 0], ["Al", "4a", 0, 0, 0.25], ["Sn", "8j", 0.2161, 0.1124, 0]], "relaxed_in": "r²SCAN", "starting_structure": "a calculated one from the Alexandria database"}, "values": {"sites": {"Sr": {"Vzz_1e21_V_per_m2": -1.59, "asymmetry": 0.77, "isotope": "87Sr", "quadrupole_coupling_size_MHz": 11.7, "highest_NQR_line_MHz": 1.85}, "Al": {"Vzz_1e21_V_per_m2": 1.16, "asymmetry": 0.26, "Vzz_axis": "along c", "isotope": "27Al", "quadrupole_coupling_size_MHz": 4.12, "highest_NQR_line_MHz": 1.22}, "Sn": {"Vzz_1e21_V_per_m2": -3.11, "asymmetry": 0.86}}}, "ground_state": {"method": "r²SCAN", "program": "dft", "energy_above_hull_meV_per_atom": 84, "magnetic_order": "none"}, "notes_on_the_results": {"notes": ["By Löwdin's projections, Al's p orbital along the axis of Vzz holds 0.61 electrons, and the two across it 0.73 each on average. These counts move charge from anions to cations, so they compare only between sites with like neighbours, and to about 0.03 electron. In our tests an imbalance of under 0.2 electron followed the gradient poorly.", "At Sr and Sn, a coarser mesh of k-points may change the gradient by up to a quarter, or by 0.04 × 10²¹ V/m² where it is small.", "Where the asymmetry is near 1, Vzz's sign and axis say little."]}, "run_times": {"this_property": ["r²SCAN single point with electric field gradients, 2 runs (10 atoms): 20 s (600 k-points) and 24 s (1,152 k-points) on 16 vCPUs (Intel Xeon).", "r²SCAN single point (10 atoms, 256 k-points): 77 s on 4 vCPUs (Intel Xeon).", "Together these used 17 vCPU-minutes."]}}